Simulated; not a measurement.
{"series": "Splitting the dimer of MMe2(NEt2), in the gas", "what_changes": "the central atom, M", "about": "These values are gathered from the members' own records, and the series may have further members that aren't given here. A pair of members is compared in the methods that have both. The methods disagree on it if two put it in opposite orders, each by more than any stated margin, and it's otherwise too close to tell if one is within that margin. Signs are counted likewise. A percentage is null where the mean size is within the margin. Agreement between methods doesn't show that they're right.", "quantities": [{"quantity": "the reaction's enthalpy at 298 K, in kJ/mol", "methods_and_checks": ["Single points, in Gaussian bases, on PBE0-D3(BJ) structures, with shared vibrational and spin–orbit terms. CCSD(T) is in a triple-zeta basis, with MP2's correction to quadruple zeta. A member may never have been made. The check that follows covers only the members that are marked as within it. On 20 measured enthalpies of splitting dimers (halides of Li, Na, K, Al, Ga, In, Sn and Fe, and Al2Me6), ωB97M-V is off by a mean of 5 kJ/mol (3.1%), and passes the marks that were set beforehand."], "members": [{"member": "BMe2(NEt2)", "note": "The dimer is bridged by 2 NEt2.", "ωB97M-V": 22.2, "PBE0-D3(BJ)": 14.8, "r²SCAN-D4": 5.1, "ωB97M(2)": 22.1, "CCSD(T)": 26.6}, {"member": "AlMe2(NEt2)", "note": "The dimer is bridged by 2 NEt2.", "ωB97M-V": 236.1, "PBE0-D3(BJ)": 231.9, "r²SCAN-D4": 229.4, "ωB97M(2)": 229.2, "CCSD(T)": 231.3}, {"member": "GaMe2(NEt2)", "note": "The dimer is bridged by 2 NEt2.", "ωB97M-V": 192.4, "PBE0-D3(BJ)": 181.8, "r²SCAN-D4": 183.6, "ωB97M(2)": 192.1}, {"member": "InMe2(NEt2)", "note": "The dimer is bridged by 2 NEt2.", "ωB97M-V": 214.1, "PBE0-D3(BJ)": 199.7, "r²SCAN-D4": 202.8, "ωB97M(2)": 213.4}], "agreement": {"margin": 4.0, "all methods": {"on_each_member's_sign": {"agree": 4, "disagree": 0}, "on_each_pair's_order": {"agree": 6, "disagree": 0}}, "PBE0-D3(BJ) against ωB97M-V": {"on_each_member's_sign": {"agree": 4, "disagree": 0}, "on_each_pair's_order": {"agree": 6, "disagree": 0}, "mean_difference": -9.15, "mean_absolute_difference_as_percent_of_the_mean_size": 5.5, "mean_absolute_difference_in_changes_between_members_as_percent_of_their_mean_size": 5.1}, "r²SCAN-D4 against ωB97M-V": {"on_each_member's_sign": {"agree": 4, "disagree": 0}, "on_each_pair's_order": {"agree": 6, "disagree": 0}, "mean_difference": -11.0, "mean_absolute_difference_as_percent_of_the_mean_size": 6.6, "mean_absolute_difference_in_changes_between_members_as_percent_of_their_mean_size": 5.1}, "ωB97M(2) against ωB97M-V": {"on_each_member's_sign": {"agree": 4, "disagree": 0}, "on_each_pair's_order": {"agree": 6, "disagree": 0}, "mean_difference": -2.0, "mean_absolute_difference_as_percent_of_the_mean_size": 1.2, "mean_absolute_difference_in_changes_between_members_as_percent_of_their_mean_size": 3.1}, "CCSD(T) against ωB97M-V": {"on_each_member's_sign": {"agree": 2, "disagree": 0}, "on_each_pair's_order": {"agree": 1, "disagree": 0}, "mean_difference": -0.2, "mean_absolute_difference_as_percent_of_the_mean_size": 3.6, "mean_absolute_difference_in_changes_between_members_as_percent_of_their_mean_size": 4.3}}}]}